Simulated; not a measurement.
{"formula": "BaSb2F12", "space_group": "P-1", "property": "vacancy", "of": {"defect": "Ba vacancy", "charge": 0}, "method": {"name": "r²SCAN+rVV10 supercell, relaxed in a fixed cell", "program": "dft", "known_error": "In 25 pure metals the vacancy's energy was 0.3 eV from the measured one on average and up to 1.1 eV off, and five vacancies other than O's in compounds with a gap were 0.2 to 1.1 eV too low; no alloy or metallic compound was checked, and of magnetic compounds only two oxides, whose O vacancies were 0.3 and 0.9 eV too high."}, "notes": ["It is in a supercell of 75 atoms that repeats every 10.5 Å.", "In the compound the chemical potential of Ba is at most its element's, and wherever it is lower, the vacancy costs less by as much.", "Only the neutral defect was calculated, though in a crystal with a gap a charged one may cost less.", "The values leave out spin–orbit coupling.", "The remaining notes are on the crystal's structure and ground state.", "The gap of a halide in r²SCAN+rVV10 is typically 25 to 35% too narrow, by our tests."], "caution": "Some of these results are doubtful; see the notes after them.", "structure": {"cell": {"a": 4.916, "b": 4.924, "c": 8.864, "alpha": 101.96, "beta": 91.98, "gamma": 96.94}, "sites": [["Ba", "1a", 0, 0, 0], ["Sb", "2i", 0.4023, 0.3105, 0.7181], ["F", "2i", 0.1253, 0.4637, 0.8501], ["F", "2i", 0.1724, 0.9657, 0.7027], ["F", "2i", 0.2405, 0.4017, 0.547], ["F", "2i", 0.3116, 0.8524, 0.3812], ["F", "2i", 0.3781, 0.336, 0.2176], ["F", "2i", 0.4593, 0.7797, 0.092]], "relaxed_in": "r²SCAN+rVV10", "starting_structure": "a calculated one from the Materials Project"}, "values": {"formation_energy_with_its_atom_put_in_its_element_eV": 16.4, "the_same_with_no_atom_moved_eV": 16.94, "element_as": "bcc Ba (space group Im-3m)", "change_of_net_moment_muB": null}, "ground_state": {"method": "r²SCAN+rVV10", "program": "dft", "energy_above_hull_meV_per_atom": 0, "magnetic_order": "none"}, "notes_on_the_results": {"notes": ["Relaxing moves the nearest atoms: 12 F by 0.07 Å outwards on average.", "It has no moment. A state with 2.0 μB lies 0.10 eV lower in this cell. It was set aside, since it lies higher once each has its estimated correction for band filling. That estimate is rough for such a vacancy, so its moment is unsure. The crystal's gap in r²SCAN+rVV10 is 5.88 eV, and the vacancy leaves 2.0 holes in the valence band or near it. Electrons or holes crowd the band of so small a cell, and an estimate of that, 0.17 eV, has been taken off the energy. Even so, the vacancy's energy can lie 0.5 eV from a lone one's.", "Many real oxides, nitrides and halides trap a hole on one or two anions beside a cation's vacancy, and a functional without exact exchange tends to spread it. So such a vacancy's empty levels may lie much deeper in the gap, and nothing here shows that it is a shallow acceptor.", "A learned potential (PET-OMat) gave DFT its first guess, and found no other low minimum by pushing the atoms around this vacancy. Four further starting structures for DFT had a new bond between two of the vacancy's anions. Those gave no clearly lower form.", "The remaining notes are on the crystal's structure and ground state.", "The crystal's relaxation began in space group P1 with 15 atoms in the primitive cell, and ended within 0.03 Å of the higher symmetry of space group P-1."]}, "run_times": {"this_property": ["The learned potential PET-OMat, relaxations of a supercell with a vacancy (74 atoms, 1 defect position): 75 s on 16 vCPUs (Intel Xeon).", "r²SCAN+rVV10 relaxation in a fixed cell, 11 runs (8 k-points): from 28 s (75 atoms, 5 steps) to 1.7 min (74 atoms, spin-polarised, 6 steps) on 16 vCPUs (AMD EPYC), summing to 12 min.", "r²SCAN+rVV10 single point, 13 runs: from 6 s (15 atoms, 90 k-points) to 52 s (74 atoms, 8 k-points, spin-polarised) on 16 vCPUs (AMD EPYC), summing to 8.5 min.", "r²SCAN+rVV10 single point (15 atoms, 40 k-points): 28 s on 4 vCPUs (Intel Xeon).", "Together these used 5.7 vCPU-hours.", "Its runs, timed or not, include those on the perfect crystal, but not any shared ones behind its element's energy."]}}